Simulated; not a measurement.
{"material": "amorphous B₇₈C₁₃H₉ at 2.095 g/cm³", "nominal_atomic_percent": {"B": 78.0, "C": 13.0, "H": 9.0}, "how_its_cells_were_made": "Learned potentials (NEPs) cooled 6 melts of about 107 atoms (starting temperature 2300 to 3000 K) at 5.6 to 21 K/ps, at the stated density. Of several coolings of each, the amorphous one of lowest energy was annealed by the learned potential PET-MAD. The amorphous ones were 6 from NEP89. VASP, in r²SCAN+rVV10 without spin, then relaxed each glass's atoms at 0 K. Springs hindered gas molecules from forming while it was hot. The density is an input. So fast a quench leaves far more dangling bonds than a real film has, and the composition may really crystallise or unmix.", "cell": "Number 1 of 6. One cell's values scatter about the glass's.", "atoms_in_the_cell": {"B": 84, "C": 14, "H": 10}, "structure": {"method": "A learned potential's quench, last relaxed in r²SCAN+rVV10 by our DFT code.", "cubic_cell_side_angstrom": 9.513, "positions_angstrom": {"B": [[4.69, 1.63, 8.56], [3.79, 4.77, 3.2], [9.32, 2.82, 2.94], [1.45, 8.05, 4.52], [3.73, 0.97, 7.31], [8.67, 1.2, 8.02], [8.6, 9.33, 3.14], [5.28, 5.34, 5.6], [8.38, 7.51, 0.69], [4.72, 3.62, 5.8], [1.62, 1.04, 0.0], [1.3, 6.82, 8.72], [3.25, 0.03, 0.94], [3.13, 1.97, 3.25], [9.45, 7.23, 4.82], [3.35, 8.28, 8.3], [2.46, 8.66, 2.35], [1.09, 4.02, 0.05], [1.51, 0.11, 5.37], [1.33, 2.25, 6.43], [0.08, 8.73, 5.74], [9.23, 2.71, 7.19], [4.61, 2.48, 6.95], [0.45, 4.44, 4.5], [1.32, 9.25, 1.03], [3.72, 6.91, 0.89], [5.65, 5.99, 7.67], [1.91, 2.66, 0.57], [4.17, 1.41, 1.77], [2.29, 4.79, 6.9], [4.84, 9.35, 8.06], [0.69, 1.58, 1.45], [9.0, 5.79, 7.92], [8.96, 3.95, 0.61], [6.33, 3.31, 6.88], [1.26, 5.09, 8.23], [7.87, 4.83, 9.04], [5.05, 4.14, 4.18], [5.15, 3.27, 8.35], [1.15, 1.41, 3.33], [2.17, 0.88, 6.73], [9.14, 8.97, 7.56], [7.94, 1.38, 1.12], [1.91, 3.74, 5.45], [6.74, 5.05, 6.56], [3.31, 1.68, 0.21], [2.19, 4.5, 3.86], [7.65, 2.24, 6.62], [1.55, 6.61, 1.3], [6.3, 0.4, 8.9], [8.39, 5.51, 6.33], [5.81, 8.27, 9.51], [9.15, 7.58, 8.62], [9.47, 6.8, 1.84], [4.09, 6.8, 5.31], [7.49, 9.39, 7.07], [8.14, 5.69, 1.12], [0.63, 5.06, 1.58], [7.18, 8.64, 1.11], [2.2, 0.12, 3.79], [0.22, 2.96, 5.42], [3.14, 6.34, 3.53], [0.56, 7.83, 0.51], [4.92, 5.88, 3.97], [6.37, 4.49, 8.23], [3.73, 0.25, 2.96], [8.61, 0.62, 4.87], [1.31, 8.9, 7.05], [9.5, 7.78, 3.24], [2.11, 5.45, 0.16], [0.86, 0.89, 7.99], [1.78, 2.74, 2.37], [1.53, 5.55, 5.47], [0.86, 9.34, 2.67], [3.48, 3.29, 4.32], [9.37, 4.05, 8.35], [3.75, 3.92, 7.36], [3.32, 2.87, 1.49], [4.03, 5.52, 6.85], [3.81, 4.45, 1.56], [4.59, 4.95, 8.57], [8.26, 8.41, 4.53], [7.76, 6.59, 8.92], [2.67, 6.6, 6.49]], "C": [[6.35, 7.21, 8.38], [3.8, 5.45, 0.35], [4.08, 8.35, 0.12], [2.83, 7.16, 2.19], [0.92, 4.11, 2.89], [9.4, 1.9, 4.22], [7.5, 1.37, 9.09], [7.34, 0.9, 5.88], [7.49, 0.23, 2.15], [8.77, 2.57, 1.51], [9.44, 5.75, 5.23], [2.44, 6.87, 4.91], [2.18, 7.67, 7.59], [6.26, 8.66, 7.83]], "H": [[6.38, 0.9, 5.36], [5.35, 1.5, 1.7], [4.68, 9.22, 3.43], [5.72, 6.47, 3.31], [7.16, 8.04, 4.77], [6.65, 0.67, 2.7], [6.01, 3.57, 3.74], [7.27, 5.49, 1.93], [4.6, 7.85, 5.55], [7.17, 2.41, 9.03]]}}, "density": {"method": "It's an input.", "g_per_cm3": 2.1}, "pressure": {"method": "The static pressure at that density, in r²SCAN+rVV10 by our DFT code.", "known_error": "It was within 1.5 GPa of VASP's in 19 films. It depends on the quench, and isn't a prediction of a deposited film's stress.", "gpa": -3.3}, "thermal_conductivity": {"method": "Calculated by the harmonic theory of Allen and Feldman, in r²SCAN+rVV10 without spin, by our plane-wave PAW DFT code. That relaxed the cell's atoms again at its volume, to 0.003 eV/Å, and found its force constants by perturbation theory, at 500 eV and the k-point (¼, ¼, ¼). They were interpolated to 4×4×4 wavevectors, with the long-ranged forces of the Born charges. A mode's diffusivity sums its couplings to the others by the heat flux, and we gave that sum's delta function a Gaussian's standard deviation of 2.1 meV, which is four spacings of the lower half of the modes. The modes have Bose–Einstein statistics, and the structure is frozen at every temperature. Anharmonicity, the long free paths of sound waves, any electrons' heat and a film's interfaces are left out.", "known_error": "It failed its check, and can read far too low. For 17 films of silicon nitride, silicon and carbon at room temperature, it gave a median 0.7 of the measured value, and 0.4 to 1.0 for eight in ten. It told them apart no better than one constant does. Hydrogenated silicon came out at a third of the measured value, and a bulk diamond-like carbon at under a tenth. Three carbon films read 0.8 to 1.5 at room temperature, and 0.4 to 0.9 at 100 K.", "cautions": ["Some of these results are doubtful; see the notes after them."], "at_300_k_w_per_m_k": 1.39, "along_x_y_and_z_at_300_k_w_per_m_k": [1.09, 1.7, 1.39], "by_temperature_w_per_m_k": {"100 K": 0.433, "150 K": 0.739, "200 K": 1.01, "250 K": 1.22, "300 K": 1.39, "400 K": 1.62, "500 K": 1.76, "600 K": 1.84}, "notes_on_the_results": {"cautions": ["In this cell, halving or doubling the Gaussian changes the value at 300 K by 14%.", "In this cell, halving or doubling the Gaussian changes the value at 100 K by 37%."]}}, "dielectric_response": {"method": "Perturbation theory in r²SCAN+rVV10 by our DFT code, on a shifted 2×2×2 mesh, with the ions' part from the harmonic modes at Γ. One soft mode can dominate that part in a cell.", "known_error": "These weren't checked against measurements, and defect levels in a quenched cell's gap can inflate them. In 16 cells the electronic constant was a median 7% above that of a method in VASP, and the static one 11%.", "electronic_dielectric_constant": 12.0, "static_dielectric_constant": 14.7, "mean_born_charges_e": {"B": 0.33, "C": -1.88, "H": -0.16}}, "run_times": ["r²SCAN+rVV10 relaxation, perturbation theory with a field and Allen–Feldman sums in our DFT code (108 atoms): 419 s on 16 vCPUs (AMD EPYC)."]}